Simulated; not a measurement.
{"formula": "La2CuSi", "space_group": "Amm2", "property": "a calculation that gave no result", "of": {"calculation": "magnetocrystalline anisotropy", "settings": {"functional": "r2SCAN", "self-consistent": false}}, "method": {"name": "magnetocrystalline anisotropy, for the crystal as relaxed in r²SCAN", "program": "dft"}, "caution": "The crystal's structure or ground state is in some doubt; see the notes after the results.", "structure": {"cell": {"a": 4.224, "b": 4.313, "c": 11.311}, "sites": [["La", "2a", 0, 0, 0], ["La", "2b", 0.5, 0, 0.2852], ["Cu", "2a", 0, 0, 0.6959], ["Si", "2b", 0.5, 0, 0.58]], "relaxed_in": "r²SCAN", "starting_structure": "a calculated one from the Alexandria database"}, "ground_state": {"method": "r²SCAN", "program": "dft", "energy_above_hull_meV_per_atom": 38, "magnetic_order": "ferromagnetic"}, "notes_on_the_results": {"notes": ["The anisotropy is not settled, since the spins' response to spin–orbit coupling could not be solved.", "The remaining notes are on the crystal's structure and ground state.", "DFT often gives a metal weak moments that the real one lacks, so this one's may not be real."]}, "run_times": {"this_calculation": ["r²SCAN single point with force-theorem magnetic anisotropy, stopped by an error, 2 runs (4 atoms, 540 k-points, spin-polarised): 65 to 81 s each on 16 vCPUs (AMD EPYC)."]}}